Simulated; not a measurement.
{"formula": "La4Ni3O10", "space_group": "I4/mmm", "property": "magnetic ground state among collinear orders", "method": {"name": "r²SCAN+U (U = 2.4 eV on Ni)", "program": "dft", "known_error": "On oxides and halides with a U in our tests, it told rightly whether a magnet has a net moment or is an antiferromagnet in 158 of 184, missed measured ordered moments by 0.3 μB on average, and gave an order to 10 of 11 that really have none."}, "notes": ["The moments are spins alone, and a site's is that within a sphere whose radius is about 0.4 of its atom's shortest bond.", "A label such as Ni1 counts that element's sites, in the structure's order.", "The polarisation is averaged over about 0.1 eV.", "A measured crystal that otherwise matches it is reported with a distortion to a lower symmetry, which the calculated one lacks.", "A real form can lie above another if it is made at high pressure or temperature. DFT can also misrank two forms, as r²SCAN puts rutile above anatase, and hcp Co above bcc."], "caution": "Some of these results are doubtful; see the notes after them.", "values": {"magnetic_order": "ferromagnetic", "kind_of_order_is_decided_in_this_method": false, "net_moment_μB_per_formula_unit": 4.0, "magnetisation_T": 0.23, "site_moments_μB": {"Ni1": 1.18, "Ni2": 1.41, "O1": -0.05, "O2": -0.04, "O3": 0.04}, "spin_polarisation_at_fermi_level_percent": 100, "whole_band_gap_of_the_insulating_spin_eV": 2.61, "list_of_orders": [{"order": "spins opposed in none of the Ni1–Ni1 pairs at 3.85 Å, none of the Ni2–Ni2 pairs at 3.85 Å, none of the Ni1–Ni2 pairs at 3.90 Å and all of the Ni2–Ni2 pairs at 6.74 Å", "energy_meV_per_magnetic_atom": -0.1}, {"order": "parallel spins", "energy_meV_per_magnetic_atom": 0}, {"order": "spins opposed in none of the Ni1–Ni1 pairs at 3.85 Å, none of the Ni2–Ni2 pairs at 3.85 Å, half of the Ni1–Ni2 pairs at 3.90 Å and all of the Ni2–Ni2 pairs at 6.74 Å", "energy_meV_per_magnetic_atom": 23}, {"order": "spins opposed in all of the Ni1–Ni1 pairs at 3.85 Å, all of the Ni2–Ni2 pairs at 3.85 Å, all of the Ni1–Ni2 pairs at 3.90 Å and half of the Ni2–Ni2 pairs at 6.74 Å (0.3 to 1.3 μB on Ni)", "energy_meV_per_magnetic_atom": 252}]}, "structure": {"cell": {"a": 3.845, "c": 27.942}, "sites": [["La", "4e", 0, 0, 0.3017], ["La", "4e", 0, 0, 0.433], ["Ni", "2a", 0, 0, 0], ["Ni", "4e", 0, 0, 0.1397], ["O", "4c", 0, 0.5, 0], ["O", "4e", 0, 0, 0.0682], ["O", "4e", 0, 0, 0.2165], ["O", "8g", 0, 0.5, 0.1392]], "relaxed_in": "r²SCAN+U (U = 2.4 eV on Ni)", "starting_structure": "a calculated one from the Materials Project"}, "ground_state": {"method": "r²SCAN+U", "program": "dft", "energy_above_hull_meV_per_atom": 12}, "notes_on_the_results": {"notes": ["By their coarse meshes of k-points, the list's energies can be several meV off.", "In r²SCAN the crystal comes out ferrimagnetic instead.", "The crystal lies 12 meV per atom above another structure of this formula, a measured one (COD 1521522) in space group Cmce.", "The magnetic order is undecided, since the lowest states are too close to rank with confidence. One of them has opposed spins and no net moment, and the values are for another. The pairs that O bridges at over 140° are Ni–O–Ni at 3.85 Å (179 to 180°) and 3.90 Å (180°).", "No state is clearly lower than this one, of those found from 12 collinear starts. The list's distances and energies, per Ni, are from rougher runs with fewer k-points, on the structure relaxed from parallel spins. With the full k-points, and relaxed only where that promised a gain, the best other state lies 0.1 meV per Ni lower. That is so slight that parallel spins are shown by convention. The list leaves out further states, from +27 up.", "The Ni ions lie on a symmetry axis and, by a rough count from the net moment, may have their d level partly filled, and no run started from a Jahn–Teller distortion that alternates from ion to ion. So r²SCAN+U could have missed a gap that needs such a distortion, or an order of the orbitals or charges.", "The electrons with a U may settle in several states, and this is the lowest that a search found in this cell.", "It is a half-metal, with its gap in the minority spin.", "The crystal comes out as a metal with its U, which suits insulators: a U favours moments, and an order of charges or orbitals that would open a gap can be missed."]}}